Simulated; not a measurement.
{"formula": "Sr2FeRuO6", "space_group": "Fm-3m", "property": "Bader charges", "method": {"name": "r²SCAN+U (U = 2.5 eV on Fe), with Bader's analysis of the density", "program": "our DFT code", "known_error": "In our tests on over 100 crystals, our DFT code's and VASP's mean charges of an element differed by 0.01 e in the median, and by about 0.3 e at most, in perchlorates, where our DFT code's match a calculation with all the electrons."}, "notes": ["A Bader charge is not an oxidation state: in a salt it's usually smaller, and in an alloy it also counts how the atoms share the space.", "Our own script averages the atoms' charges, and gives any maximum of the density on a bond between two like atoms of a non-metal or metalloid to those atoms.", "The remaining notes are on the crystal's structure and ground state.", "r²SCAN+U can choose the wrong magnetic order, or give one to a crystal that really has none."], "caution": "The crystal's structure or ground state is in some doubt; see the notes after the results.", "values": {"mean_charges_e": {"Sr": 1.64, "Fe": 1.94, "Ru": 2.12, "O": -1.22}, "mean_basin_volumes_Å3": {"Sr": 15.7, "Fe": 7.1, "Ru": 9.4, "O": 12.2}}, "structure": {"cell": {"a": 7.853}, "sites": [["Sr", "8c", 0.25, 0.25, 0.25], ["Fe", "4a", 0, 0, 0], ["Ru", "4b", 0.5, 0.5, 0.5], ["O", "24e", 0.253, 0, 0]], "relaxed_in": "r²SCAN+U (U = 2.5 eV on Fe)", "starting_structure": "a calculated one from the Materials Project"}, "ground_state": {"method": "r²SCAN+U", "program": "our DFT code", "energy_above_hull_meV_per_atom": 0, "magnetic_order": "antiferromagnetic"}, "notes_on_the_results": {"notes": ["The remaining notes are on the crystal's structure and ground state.", "In its magnetic order, a distortion shifts atoms by up to 0.03 Å, which is averaged out in the structure that is given.", "The crystal has moments on Ru, which has no U, and in our tests on such compounds the gap in r²SCAN+U was typically a third of HSE06's.", "The ground state leaves out spin–orbit coupling, which is strong on Ru, and can change or remove the moments, and with them the order and any gap."]}, "run_times": {"this_property": ["Our DFT code, r²SCAN+U single point with Bader charges (20 atoms, 196 k-points, spin-polarised): 31 s on 16 vCPUs (AMD EPYC)."]}}